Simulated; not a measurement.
{"formula": "Sr2HfSnO6", "space_group": "P2_1/c", "property": "lattice thermal conductivity", "of": {"temperature_K": 300}, "method": {"name": "the phonons' Boltzmann equation with three-phonon, four-phonon and isotope scattering, and wave-like tunnelling between branches, on forces from r²SCAN", "program": "The DFT code, phono3py 4.13 and FourPhonon 1.3, with our own scripts for the force constants", "known_error": "In our test of r²SCAN near 300 K on 44 crystals that are bonded in three dimensions, it lay typically 13% above single crystals' measured values and 50% above polycrystals', and one in ten was off by a factor of 2."}, "notes": ["The crystal is taken as perfectly ordered, and any mixing of its elements on one kind of site, as in a solid solution, would usually lower the conductivity, and greatly if their masses differ widely.", "The conductivity is a mean over directions, for the perfect lattice as it is at 0 K, whether or not that survives to this temperature.", "The force constants were fitted to the forces in 70 randomly displaced supercells, with Born charges found by perturbation theory with r²SCAN.", "The strongest bonds set the cubic forces' share, which says little of a loosely held atom.", "The carriers' medians are weighted by the heat that each mode carries, and that of the free path needn't be the product of the other two. These medians follow whichever modes still carry the heat, so more scattering can raise them.", "Branches are counted from the lowest at each wavevector.", "The phonons' mesh has 315 wavevectors, and a listed mode's share of the heat is that of all its equivalent wavevectors together. The modes nearest Γ also stand for the longer waves that the mesh misses, so their shares, and those of the lowest frequencies, depend on the mesh.", "Tunnelling between branches is in the conductivity, and is left out of the shares of the heat and of the medians.", "An element's sites are numbered in the order in which the structure lists them.", "Wavevectors q are in the reciprocal axes of the conventional cell.", "The values leave out spin–orbit coupling.", "The remaining notes are on the crystal's structure and ground state.", "The gap in r²SCAN is typically 20 to 30% too narrow, by our tests."], "caution": "The crystal's structure or ground state is in some doubt; see the notes after the results.", "structure": {"cell": {"a": 5.745, "b": 5.762, "c": 9.949, "beta": 125.24}, "sites": [["Sr", "4e", 0.2556, 0.0246, 0.7504], ["Hf", "2a", 0, 0, 0], ["Sn", "2d", 0.5, 0, 0.5], ["O", "4e", 0.1854, 0.0128, 0.2508], ["O", "4e", 0.2549, 0.7189, 0.0346], ["O", "4e", 0.3156, 0.2202, 0.0341]], "relaxed_in": "r²SCAN", "starting_structure": "a calculated one from the Alexandria database"}, "values": {"conductivity_W_per_m_K": 4.7, "conductivity_by_axis_W_per_m_K": {"a": 4.5, "b": 4.8, "c": 4.7}, "principal_conductivities_W_per_m_K": [4.5, 4.8, 4.8], "isotopically_pure_conductivity_W_per_m_K": 4.7, "conductivity_in_100_nm_grains_W_per_m_K": 3.4, "conductivity_by_axis_within_one_100_nm_grain_W_per_m_K": {"a": 3.4, "b": 3.4, "c": 3.3}, "frequency_below_which_heat_is_carried_in_100_nm_grains_cm-1": {"50%": 82, "90%": 321}, "percent_of_heat_by_the_lowest_three_branches_in_100_nm_grains": 52, "lattice_thermal_diffusivity_mm2_per_s": 1.9, "isochoric_heat_capacity_MJ_per_m3_K": 2.5, "heat_carriers": {"median_free_path_nm": 34, "median_speed_km_per_s": 3.0, "median_lifetime_ps": 9.1, "percent_of_heat_capacity_that_carries_half_the_heat": 0.56}, "frequency_below_which_heat_is_carried_cm-1": {"50%": 66, "90%": 250}, "percent_of_heat_by_frequency_cm-1": {"0 to 50": 30, "50 to 100": 40, "100 to 150": 11, "150 to 200": 6, "200 to 250": 3, "250 to 300": 2, "300 to 350": 3, "350 to 400": 2, "over 400": 3}, "percent_of_heat_by_branch": {"1": 20, "2": 22, "3": 23, "4": 1, "5": 2, "6": 0, "7 to 60": 30}, "modes_that_carry_the_most_heat": [{"branch": 3, "at": "q = (1/9, 0, 0)", "equivalent_wavevectors": 2, "frequency_cm-1": 50, "speed_km_per_s": 6.1, "lifetime_ps": 28, "percent_of_heat": 4.2}, {"branch": 3, "at": "q = (0, 1/7, 1/5)", "equivalent_wavevectors": 4, "frequency_cm-1": 73, "speed_km_per_s": 5.8, "lifetime_ps": 16, "percent_of_heat": 3.8}, {"branch": 3, "at": "q = (1/9, 0, −1/5)", "equivalent_wavevectors": 2, "frequency_cm-1": 46, "speed_km_per_s": 6.1, "lifetime_ps": 26, "percent_of_heat": 3.6}, {"branch": 2, "at": "q = (0, 1/7, 0)", "equivalent_wavevectors": 2, "frequency_cm-1": 30, "speed_km_per_s": 3.6, "lifetime_ps": 54, "percent_of_heat": 3.3}, {"branch": 3, "at": "q = (0, 1/7, 0)", "equivalent_wavevectors": 2, "frequency_cm-1": 51, "speed_km_per_s": 5.8, "lifetime_ps": 19, "percent_of_heat": 3.1}, {"branch": 3, "at": "q = (0, 0, 1/5)", "equivalent_wavevectors": 2, "frequency_cm-1": 53, "speed_km_per_s": 6.2, "lifetime_ps": 17, "percent_of_heat": 2.6}, {"branch": 1, "at": "q = (0, 0, 1/5)", "equivalent_wavevectors": 2, "frequency_cm-1": 29, "speed_km_per_s": 3.5, "lifetime_ps": 52, "percent_of_heat": 2.5}, {"branch": 1, "at": "q = (1/9, 1/7, 0)", "equivalent_wavevectors": 4, "frequency_cm-1": 38, "speed_km_per_s": 3.1, "lifetime_ps": 32, "percent_of_heat": 2.2}], "heat_capacity_weighted_anharmonic_linewidth_percent_of_frequency": 2.4, "cubic_forces_at_classical_thermal_displacements_percent_of_harmonic": 14, "four_phonon_percent_of_heat_carrying_phonons_scattering": 9, "tunnelling_percent_of_conductivity": 10}, "ground_state": {"method": "r²SCAN", "program": "dft", "energy_above_hull_meV_per_atom": 0, "magnetic_order": "none"}, "notes_on_the_results": {"notes": ["The direction of the lowest principal value lies 7° from a.", "The conductivity would be 9% higher without four-phonon scattering, and unchanged in the relaxation-time approximation.", "Our own correction for the longest sound waves, which phono3py's mesh samples poorly, gives 16% of the conductivity.", "The grains' walls are taken to scatter every phonon. The conductivity in grains includes 0.49 W/(m K) of tunnelling, which was calculated again with the walls' scattering added to the modes' widths. The values by axis within one grain include tunnelling.", "Tunnelling isn't calculated again for the mean values without four-phonon scattering and with one isotope of each element, but is held at 0.49 W/(m K).", "By the fitted force constants, the lowest optical mode at Γ is 90 cm⁻¹, moving the atoms mostly along b, with 68% of its kinetic energy on Sr and 32% on O (15% on O2 and 15% on O3); and the lowest mode of the waves that double the cell, at q = (0, 0, 1/2), is 65 cm⁻¹, moving the atoms mostly along b, with 43% of its kinetic energy on Sr, 29% on Hf, 16% on Sn and 12% on O. A mode can be low because its atoms are heavy, so these shares needn't show which atom is held most loosely.", "A separate calculation of its harmonic spectrum, by frozen waves, found no imaginary mode at its own wavevectors.", "The remaining notes are on the crystal's structure and ground state.", "Learned potentials relaxed some other structures of this formula and put them higher, and DFT didn't calculate them, so one may still be lower."]}, "run_times": {"this_property": ["Drawing of randomly displaced supercells: 2 s on 4 vCPUs (AMD EPYC).", "r²SCAN single point, 74 runs: from 8 s (80 atoms, 6 k-points) to 29 s (100 atoms, 9 k-points) on 16 vCPUs, summing to 20 min.", "r²SCAN DFPT permittivity and Born charges with their ground state (20 atoms, 36 k-points, further k-points of its own for the field's response): 19 s on 16 vCPUs (AMD EPYC).", "phono3py and FourPhonon, phonon Boltzmann transport with three-phonon scattering and randomly sampled four-phonon processes, after a fit of force constants to given forces (20 atoms, 315 three-phonon q-points): 5.0 min on 16 vCPUs (AMD EPYC).", "Together these used 6.8 vCPU-hours."]}}